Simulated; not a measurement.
{"formula": "LaPdF6", "space_group": "P-1", "property": "electronic permittivity and Born charges", "method": {"name": "HSE06 perturbation theory, with the ions held, on the structure from r²SCAN, in its magnetic order", "program": "dft", "known_error": "In our tests of HSE06 on 15 magnetic insulators, beside four in which it gave no value or didn't finish, the electronic permittivity was typically 6% from the measured one, and no crystal's mean error was much over 10%, except in two compounds of Eu, whose values were 20 and 51% too high, but no tested crystal had a moment on a 4d or 5d metal."}, "notes": ["The indices and the reflectance, at normal incidence, hold well below the gap and above the vibrations, and the polarisability is by Clausius and Mossotti's relation. A single permittivity is a mean over directions, and the single index and the reflectance follow from the mean electronic permittivity. The principal indices are listed lowest first, and the birefringence is their spread.", "Tensors have x along a and y in the plane of a and b, and a Born tensor is that of the atom at its site's listed position, with a row for each direction of the field. An element's sites are numbered in the structure's order.", "The structure's stability wasn't tested in HSE06.", "The remaining notes are on the crystal's structure and ground state.", "r²SCAN can choose the wrong magnetic order, or give one to a crystal that really has none."], "caution": "The crystal's structure or ground state is in some doubt; see the notes after the results.", "values": {"electronic_permittivity": 2.92, "refractive_index": 1.71, "principal_refractive_indices": [1.633, 1.682, 1.803], "birefringence": 0.17, "reflectance_below_the_gap": 0.068, "electronic_polarisability_Å3_per_formula_unit": 10.1, "electronic_permittivity_tensor": [[2.76, 0.03, -0.17], [0.03, 2.92, -0.2], [-0.17, -0.2, 3.07]], "born_charges_e": [{"site": "La", "mean": 4.34, "tensor": [[4.3, -0.38, -0.57], [-0.14, 4.23, -0.46], [-0.06, -0.02, 4.5]]}, {"site": "Pd", "mean": 2.94, "tensor": [[2.57, 0.24, -0.36], [0.1, 3.01, -0.28], [-0.62, -0.42, 3.25]]}, {"site": "F1", "mean": -1.21, "tensor": [[-0.85, 0.39, 0.55], [0.34, -1.35, -0.59], [0.49, -0.66, -1.42]]}, {"site": "F2", "mean": -1.06, "tensor": [[-0.89, -0.55, 0.23], [-0.53, -1.26, 0.4], [0.18, 0.28, -1.02]]}, {"site": "F3", "mean": -1.38, "tensor": [[-1.69, 0.23, -0.32], [0.21, -1.01, 0.56], [-0.33, 0.59, -1.44]]}]}, "structure": {"cell": {"a": 4.288, "b": 4.801, "c": 5.583, "alpha": 80.09, "beta": 73.48, "gamma": 89.87}, "sites": [["La", "1a", 0, 0, 0], ["Pd", "1h", 0.5, 0.5, 0.5], ["F", "2i", 0.1421, 0.6061, 0.772], ["F", "2i", 0.2223, 0.1691, 0.5341], ["F", "2i", 0.4336, 0.7698, 0.1549]], "relaxed_in": "r²SCAN", "starting_structure": "a calculated one from the Alexandria database"}, "ground_state": {"method": "r²SCAN", "program": "dft", "energy_above_hull_meV_per_atom": 75, "magnetic_order": "antiferromagnetic"}, "notes_on_the_results": {"notes": ["The remaining notes are on the crystal's structure and ground state.", "The crystal's relaxation moved far from the starting structure.", "Without a U, the gap in r²SCAN of a compound with moments on an open d shell can be several times too narrow."]}, "run_times": {"this_property": ["HSE06 single point (16 atoms, 24 k-points, spin-polarised): 56 s on 16 vCPUs (Intel Xeon).", "HSE06 DFPT permittivity and Born charges with their ground state (16 atoms, 24 k-points, further k-points of its own for the field's response, spin-polarised): 4.6 min on 32 vCPUs (Intel Xeon).", "Together these used 2.7 vCPU-hours."]}}